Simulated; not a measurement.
{"formula": "BaInGa", "space_group": "P4/nmm", "property": "Bader charges", "method": {"name": "r²SCAN, with Bader's analysis of the density", "program": "our DFT code", "known_error": "In our tests on over 100 crystals, our DFT code's and VASP's mean charges of an element differed by 0.01 e in the median, and by about 0.3 e at most, in perchlorates, where our DFT code's match a calculation with all the electrons."}, "notes": ["A Bader charge is not an oxidation state: in a salt it's usually smaller, and in an alloy it also counts how the atoms share the space.", "Our own script averages the atoms' charges, and gives any maximum of the density on a bond between two like atoms of a non-metal or metalloid to those atoms.", "Electrons between the atoms, as in an electride, count as an atom's unless the density has a maximum there."], "caution": "The crystal's structure or ground state is in some doubt; see the notes after the results.", "structure": {"origin_choice": 2, "cell": {"a": 4.749, "c": 8.186}, "sites": [["Ba", "2c", 0.25, 0.25, 0.3234], ["In", "2a", 0.75, 0.25, 0], ["Ga", "2c", 0.25, 0.25, 0.7868]], "relaxed_in": "r²SCAN", "starting_structure": "a calculated one from the Alexandria database"}, "values": {"mean_charges_e": {"Ba": 1.13, "In": -0.26, "Ga": -0.87}, "mean_basin_volumes_Å3": {"Ba": 32.3, "In": 26.8, "Ga": 33.2}}, "ground_state": {"method": "r²SCAN", "program": "our DFT code", "energy_above_hull_meV_per_atom": 76, "magnetic_order": "none"}, "notes_on_the_results": {"notes": ["The remaining notes are on the crystal's structure and ground state.", "Another structure of this formula, one from the Materials Project in space group C2/m, lies 42 meV per atom below the crystal."]}, "run_times": {"this_property": ["Our DFT code, r²SCAN single point with Bader charges (6 atoms, 486 k-points): 23 s on 4 vCPUs (Intel Xeon)."]}}